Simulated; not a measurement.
{"formula": "NaNdTiO4", "space_group": "P4/nmm", "property": "point defect", "of": {"defect": "O vacancy", "site": ["O", "2c", 0.25, 0.25, 0.9071]}, "method": {"name": "HSE06 supercell at one k-point, with the atoms held where r²SCAN left them after a search in PBEsol, and corrected for its size", "program": "VASP 6.6.1, with our DFT code for the band gap and the permittivities, and pydefect 0.10.1 for the correction", "known_error": "Seven anion vacancies' levels were 0.5 eV from measured ones on average."}, "notes": ["Charges from +2 to −2 were calculated, in a supercell of 112 atoms whose images lie 10.5 Å apart. There, at one mean-value k-point, away from Γ, VASP relaxed twelve defect structures with PBEsol, and then, with r²SCAN, the best at each charge that the defect held. A relaxation stops, often at its first step in the second functional, once it is predicted to gain under 4 meV more in the first or 8 meV in the second, and that gain is counted. One that runs out of steps may have up to 50 meV left. The size correction (after Kumagai and Oba) uses a static permittivity of 11 to 29 by axis. Of three sites it is on the one that is lowest at a charge of +2, by 0.06 and 0.42 eV in PBEsol. Its other charges were started only there, and on another site its levels may differ.", "The remaining notes are on the crystal's structure and ground state.", "Nd is calculated as trivalent, with its 4f electrons held in the core, so their moment and levels are left out. Its PAW file is pslibrary's, regenerated with an added f projector that was set by agreement with VASP.", "The gap in r²SCAN is usually too narrow, but the 4f levels that are left out, above all Pr's and Tb's, can really lie inside a wide gap, and make the real one narrower still."], "caution": "Some of these results are doubtful; see the notes after them.", "structure": {"origin_choice": 2, "cell": {"a": 3.722, "c": 13.024}, "sites": [["Na", "2c", 0.25, 0.25, 0.0825], ["Nd", "2c", 0.25, 0.25, 0.3912], ["Ti", "2c", 0.25, 0.25, 0.773], ["O", "2c", 0.25, 0.25, 0.5704], ["O", "2c", 0.25, 0.25, 0.9071], ["O", "4f", 0.75, 0.25, 0.2645]], "relaxed_in": "r²SCAN", "starting_structure": "a calculated one from the Materials Project"}, "values": {"host_band_gap_eV": 4.28, "stable_charges": [2, 1, 0], "transition_levels": [{"charges": "+2/+1", "above_valence_band_eV": 3.64, "below_conduction_band_eV": 0.65}, {"charges": "+1/0", "above_valence_band_eV": 3.71, "below_conduction_band_eV": 0.58}]}, "ground_state": {"method": "r²SCAN", "program": "our DFT code", "energy_above_hull_meV_per_atom": 0, "magnetic_order_without_4f_moments": "none"}, "notes_on_the_results": {"notes": ["The perfect crystal gains by a distortion that a defect or a carrier set off in another calculation, so it is probably unstable at 0 K, and these numbers are for the undistorted form.", "VASP then ran HSE06 on four of the defect's structures and on the perfect cell, with the atoms held. Those are the states that were stable in r²SCAN or might become so, and the hybrid hasn't tested any other charge. The valence-band top is the perfect cell's highest level, moved by r²SCAN's step from its k-point to the true top, and the gap of 4.3 eV is HSE06's by our DFT code. The 4f electrons of Nd are held in the core, so any band edge, level or trapping that they would bring is left out.", "As the Fermi level rises through the gap, the defect's charge goes from +2 to +1, then 0. (+2/+1) lies 3.64 eV above the valence-band top and 0.65 eV below the conduction-band bottom. (+1/0) lies 3.71 eV above the valence-band top and 0.58 eV below the conduction-band bottom. No negative state was found to be stable in the gap.", "Counting from the valence-band top, the study from r²SCAN's energies, in the same gap, has (+2/+1) at 3.55 eV; (+1/0) at 3.75 eV.", "At a charge of +2, its nearest Ti (at first 1.75 Å away) moves about 0.7 Å outwards. At a charge of +1, with one unpaired electron and 77% of the atoms' spin on one Ti, its nearest Ti (at first 1.75 Å away) moves about 0.35 Å outwards. At a charge of 0, its nearest Ti (at first 1.75 Å away) moves about 0.05 Å inwards.", "At a charge of 0, HSE06 leaves a force of 0.8 eV/Å, net of any in the perfect cell, on an atom, so that state might gain up to some tenths of an eV by relaxing.", "The charge +1 is stable by only 0.03 eV, which is within this method's error, so it may not be stable at all. In such a compound of Ti, HSE06's gap may be too wide as well as too narrow, and the levels' depths err with it."]}, "run_times": {"this_property": ["Our DFT code, r²SCAN single point (14 atoms, 50 k-points): 7 s on 4 vCPUs (AMD EPYC).", "Our DFT code, HSE06 single point with band energies (14 atoms, 36 k-points, bands at 1 k-point): 48 s on 16 vCPUs (AMD EPYC).", "Our DFT code, r²SCAN single point with band energies (14 atoms, 128 k-points, bands at 4 k-points): 8 s on 4 vCPUs (AMD EPYC).", "Our DFT code, r²SCAN DFPT Γ-point phonons, permittivity and Born charges with their ground state (14 atoms, 50 k-points, 144-point k-mesh for the field's response in a reduced basis, 288-point k-mesh for the sum of the electric susceptibility): 3.0 min on 16 vCPUs (AMD EPYC).", "pydefect, finite-size charge corrections, 22 runs: 2 to 13 s each on 4 vCPUs, summing to 83 s.", "Its runs, timed or not, include those on the perfect crystal, and the semilocal search for the defect's structures."]}}